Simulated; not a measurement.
{"material": "amorphous Nb₃₅Al₇Te₅₈ oxide", "nominal_atomic_percent": {"Al": 2.23, "Nb": 11.15, "O": 68.15, "Te": 18.47}, "how_its_cells_were_made": "The learned potential PET-MAD-S 1.6 cooled 6 melts of about 102 atoms (starting temperature 3200 to 3600 K) at 70 to 78 K/ps, with its pressure corrected to DFT's, to 45% of their starting temperature, and then to 300 K in a few ps. VASP, in r²SCAN+rVV10 without spin, then relaxed each glass's atoms and volume at 0 K. Springs kept the hot anions from pairing. So fast a quench leaves more disorder than a real glass has, and the composition may really crystallise or unmix.", "cell": "Number 3 of 6. One cell's values scatter about the glass's.", "atoms_in_the_cell": {"Al": 2, "Nb": 12, "O": 71, "Te": 19}, "structure": {"method": "A learned potential's quench, last relaxed in r²SCAN+rVV10 by our DFT code.", "cubic_cell_side_angstrom": 11.566, "positions_angstrom": {"Al": [[3.69, 3.96, 2.22], [0.86, 5.53, 2.95]], "Nb": [[6.27, 10.01, 4.11], [10.84, 1.79, 8.77], [10.99, 5.47, 9.98], [5.69, 6.26, 3.89], [11.03, 8.1, 1.09], [5.74, 10.41, 7.03], [0.74, 2.84, 1.36], [7.75, 5.43, 5.94], [3.86, 0.68, 3.59], [3.9, 9.85, 10.24], [6.24, 0.14, 0.92], [7.61, 6.18, 9.46]], "O": [[5.23, 0.92, 7.54], [4.2, 7.34, 4.66], [8.12, 7.98, 9.42], [0.79, 5.39, 4.69], [11.03, 3.49, 9.52], [4.76, 4.74, 3.36], [2.05, 10.27, 11.23], [10.99, 9.81, 11.44], [6.64, 8.13, 3.53], [11.34, 4.69, 0.31], [3.68, 2.27, 2.69], [7.54, 10.23, 7.85], [5.87, 0.58, 3.06], [10.26, 2.56, 0.95], [5.21, 8.43, 11.33], [2.94, 5.73, 7.44], [0.9, 7.79, 7.98], [4.75, 11.06, 11.46], [10.04, 2.18, 6.85], [7.33, 3.46, 5.59], [7.98, 0.96, 1.68], [2.55, 10.85, 8.95], [5.65, 6.71, 8.94], [10.97, 7.12, 10.98], [1.91, 4.24, 2.17], [5.18, 6.92, 1.96], [2.64, 0.83, 4.98], [7.49, 5.6, 3.93], [0.55, 10.64, 3.77], [0.43, 4.66, 7.18], [9.51, 8.75, 1.83], [7.8, 10.28, 0.58], [6.58, 6.05, 11.13], [4.25, 4.13, 0.56], [5.96, 9.01, 5.88], [9.78, 5.01, 5.68], [5.62, 1.91, 0.72], [11.02, 4.13, 2.83], [2.23, 6.68, 2.88], [3.8, 10.35, 6.66], [10.11, 6.3, 8.43], [0.98, 9.01, 1.91], [5.95, 5.97, 5.84], [10.14, 11.24, 5.5], [4.44, 10.4, 4.15], [7.58, 5.11, 7.89], [9.82, 11.55, 8.17], [10.06, 9.01, 7.76], [1.75, 7.88, 5.48], [5.29, 2.03, 5.02], [3.47, 3.07, 6.84], [1.14, 10.86, 6.48], [5.76, 9.88, 2.0], [3.83, 4.25, 9.54], [7.12, 0.62, 10.65], [8.09, 10.39, 3.44], [5.13, 10.08, 8.92], [8.55, 7.18, 6.37], [1.77, 2.31, 0.05], [3.35, 8.07, 9.75], [0.79, 1.65, 7.79], [0.77, 1.46, 2.59], [8.97, 5.19, 10.47], [6.61, 11.33, 5.55], [2.87, 11.18, 2.29], [8.69, 2.19, 9.12], [11.52, 0.56, 10.18], [1.27, 5.48, 9.61], [6.12, 3.18, 9.95], [11.22, 6.57, 2.14], [8.51, 1.46, 4.47]], "Te": [[8.86, 0.75, 6.48], [7.75, 2.38, 10.69], [2.71, 0.23, 7.25], [6.49, 8.18, 1.41], [5.29, 2.71, 6.91], [10.42, 7.34, 6.88], [9.8, 4.35, 1.39], [6.97, 2.4, 3.96], [2.18, 4.22, 8.36], [0.58, 10.32, 10.01], [4.71, 6.63, 10.56], [4.39, 2.8, 10.82], [0.35, 0.41, 5.12], [2.58, 7.63, 7.27], [1.06, 10.98, 1.86], [2.73, 8.17, 3.85], [8.88, 9.81, 9.05], [9.03, 10.9, 1.9], [11.38, 4.04, 5.54]]}}, "density": {"method": "The volume that VASP's r²SCAN+rVV10 gave after the learned potential's quench.", "known_error": "It was 4% from the measured density (root mean square) in 45 oxide glasses and dense films.", "g_per_cm3": 5.08}, "thermal_conductivity": {"method": "Calculated by the harmonic theory of Allen and Feldman, in r²SCAN+rVV10 without spin, by our plane-wave PAW DFT code. That relaxed the cell's atoms again at its volume, to 0.003 eV/Å, and found its force constants by perturbation theory, at 500 eV and Γ. They were interpolated to 4×4×4 wavevectors, with the long-ranged forces of the Born charges. A mode's diffusivity sums its couplings to the others by the heat flux, and we gave that sum's delta function a Gaussian's standard deviation of 1 meV, which is four spacings of the lower half of the modes. The modes have Bose–Einstein statistics, and the structure is frozen at every temperature. Anharmonicity, the long free paths of sound waves, any electrons' heat and a film's interfaces are left out.", "known_error": "It usually reads low, and it failed its check on films. For about 55 bulk oxide glasses at room temperature, it gave a median 0.8 of the measured value, and 0.65 to 1.1 for eight in ten. About a quarter of those were measured as diffusivities, which we multiplied by our own heat capacities. For 19 oxide and nitride films the median was 0.8 too, but that range was 0.5 to 1.6, and it predicted the changes between one laboratory's films no better than assuming none. In–Zn and In–Ga–Zn oxides read 0.45 to 0.75, and no oxide of Hf or Zr could be checked. Other temperatures are nearly unchecked, and the cold values can be much lower still, as Si₃N₄'s was at 100 K.", "cautions": ["Some of these results are doubtful; see the notes after them."], "at_300_k_w_per_m_k": 0.632, "along_x_y_and_z_at_300_k_w_per_m_k": [0.616, 0.642, 0.638], "by_temperature_w_per_m_k": {"100 K": 0.332, "150 K": 0.447, "200 K": 0.529, "250 K": 0.589, "300 K": 0.632, "400 K": 0.687, "500 K": 0.718, "600 K": 0.737}, "notes_on_the_results": {"cautions": ["In this cell, some interpolated modes away from Γ are imaginary, and are left out."]}}, "dielectric_response": {"method": "Perturbation theory in r²SCAN+rVV10 by our DFT code, on a shifted 2×2×2 mesh, with the ions' part from the harmonic modes at Γ. One soft mode can dominate that part in a cell.", "known_error": "These weren't themselves checked against measurements. In 356 oxide cells both constants were a median 2% above those of a method in VASP, whose static constant erred by about 25% against measured oxides. That one was 1.6 to 1.8 times too high for five of nine films with much La or Zr, and only 0.4 to 0.6 of the four highest measured constants, those of Nb₂O₅, SrTa₂O₆, LaLuO₃ and a bismuth borate.", "electronic_dielectric_constant": 4.62, "static_dielectric_constant": 33.6, "mean_born_charges_e": {"Al": 3.5, "Nb": 6.27, "O": -2.34, "Te": 4.43}}, "run_times": ["r²SCAN+rVV10 relaxation, perturbation theory with a field and Allen–Feldman sums in our DFT code (104 atoms): 763 s on 16 vCPUs (AMD EPYC)."]}